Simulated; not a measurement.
{"formula": "Rb4Mg3VF12", "space_group": "Im-3m", "property": "magnetic ordering temperature, exchange couplings and magnons", "method": {"name": "r²SCAN+U (U = 1 eV on V) fit to collinear orders' energies, with a classical Monte Carlo", "program": "The DFT code and UppASD 6.0.2", "known_error": "On oxides and fluorides with a U it was mostly too low, and came within a quarter of the measured ordering temperature for 7 of 9 in our first test but only 1 of 11 in a second, where it gave 0.1 to 2 times the measured one, and it was far too high for a ferromagnetic iodide."}, "notes": ["These values belong to the calculated collinear order, which may well not be the real one, and another order would have others.", "The couplings are from the energies of collinear orders, with the relaxed crystal held. 4 runs were made, in cells of up to 40 atoms. The k-meshes have 18 to 27 points.", "The remaining notes are on the crystal's structure and ground state.", "In our tests on five chlorides and bromides, the gap in r²SCAN with a U was up to 1.5 eV too narrow. We have tested no fluoride, whose gap may be several eV too narrow.", "r²SCAN+U can choose the wrong magnetic order, or give one to a crystal that really has none."], "caution": "The crystal's structure or ground state is in some doubt; see the notes after the results.", "structure": {"cell": {"a": 8.18}, "sites": [["Rb", "8c", 0.25, 0.25, 0.25], ["Mg", "6b", 0, 0.5, 0.5], ["V", "2a", 0, 0, 0], ["F", "12d", 0.25, 0, 0.5], ["F", "12e", 0.2566, 0, 0]], "relaxed_in": "r²SCAN+U (U = 1 eV on V)", "starting_structure": "a calculated one from the Alexandria database"}, "values": {"curie_temperature_K": null}, "ground_state": {"method": "r²SCAN+U", "program": "dft", "energy_above_hull_meV_per_atom": 1, "magnetic_order": "ferromagnetic", "kind_of_order_is_decided_in_this_method": false}, "notes_on_the_results": {"notes": ["They are fitted to E = −Σ J e·e over pairs of unit vectors, so a positive J favours parallel spins. There are 2 couplings, out to 8.2 Å, which take in those of longer bonds. They have as many terms as there are energies, so nothing tests the fit. The spins are V 3.0 μB, by the orders' net moments.", "No coupling reaches 0.01 meV, so its spins are as good as free, and there are no values.", "The remaining notes are on the crystal's structure and ground state.", "The magnetic order is undecided, since the lowest states are too close to rank with confidence. The spins lie 7.1 Å or more apart and hardly couple, so they would be paramagnetic at all but the lowest temperatures.", "The gap depends on the order: in r²SCAN+U and on the same k-points, another state, with opposed spins and no net moment, has a gap that is 0.09 eV wider."]}, "run_times": {"this_property": ["r²SCAN+U single point, 2 runs (40 atoms, 18 k-points, spin-polarised): 9 to 13 s each on 16 vCPUs (Intel Xeon).", "r²SCAN+U single point, 2 runs (40 atoms, 3×3×3 k-mesh, spin-polarised): 30 to 33 s each on 4 vCPUs (Intel Xeon).", "Together these used 10 vCPU-minutes."]}}